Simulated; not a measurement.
{"formula": "CsGdSeS", "space_group": "P6_3mc", "property": "orbital make-up of the electronic states", "method": {"name": "r²SCAN+rVV10, with Löwdin's projections of the states", "program": "our DFT code", "known_error": "In our tests on 61 crystals, our DFT code and VASP agreed within 0.05 eV on a centre and 1 point on a share nine times in ten, but another choice of orbitals often changes a share by 10 to 60% of itself, and typically moves a centre by 0.1 eV, or by 0.3 for an early metal's d and 0.7 for a metal's p."}, "notes": ["Our DFT code projects the states on free atoms' orbitals, made orthogonal by Löwdin's method, and our own script averages over energy, so counts and shares are approximate.", "A shell's centre is the mean energy of the middle 80% of its filled states, over all its element's atoms, and its marks are the means around their 10% and 90% points. Its count includes its share of the bonds, so a formally empty shell has one too.", "r²SCAN puts Gd's filled 4f states about 3 eV too high, and its empty ones too low.", "Energies are from the valence-band top, and states are counted down to −12 eV, or −17 for Cs 5p, Gd 5d, Se 4p and S 3p. A shell may have gaps between its marks, so its centre is a mean and needn't be a level. Weight in a distant band can pull a mark far out, and the centre too.", "The shares of the highest filled and the lowest empty state are means over any states that are degenerate with them. Those within 0.3 eV can differ, since a flatter band nearby can outweigh that state.", "The rest of the states lies in shells that aren't named, such as most elements' outer s, or in no orbital, as between the atoms. Most metals' empty p shells aren't projected on, so their neighbours' counts and shares take in part of that weight.", "The empty d shell of Cs isn't projected on, so the other atoms' shares take in part of that weight.", "The d shell of Gd is wide enough to take in part of the neighbours' states, so its weight in the filled states can be too high.", "These states are calculated without spin–orbit coupling, which would split Cs 5p, Gd 4f and Se 4p.", "The remaining notes are on the crystal's structure and ground state.", "The gap in r²SCAN+rVV10 is typically 20 to 30% too narrow, by our tests.", "r²SCAN+rVV10 can choose the wrong magnetic order, or give one to a crystal that really has none."], "structure": {"cell": {"a": 4.176, "c": 16.322}, "sites": [["Cs", "2b", "1/3", "2/3", 0], ["Gd", "2a", 0, 0, 0.2427], ["Se", "2b", "1/3", "2/3", 0.3415], ["S", "2b", "1/3", "2/3", 0.6548]], "relaxed_in": "r²SCAN+rVV10", "starting_structure": "a calculated one from the Open Quantum Materials Database"}, "values": {"filled_shells": {"Cs 5p": {"electrons_per_atom": 6.0, "centre_eV": -8.09, "lower_mark_eV": -8.6, "upper_mark_eV": -7.8}, "Gd 5d": {"electrons_per_atom": 1.8, "centre_eV": null, "lower_mark_eV": null, "upper_mark_eV": -0.9}, "Gd 4f": {"electrons_per_atom": 7.1, "centre_eV": -4.06, "lower_mark_eV": -4.1, "upper_mark_eV": -4.0}, "Se 4p": {"electrons_per_atom": 4.9, "centre_eV": -1.17, "lower_mark_eV": -2.4, "upper_mark_eV": -0.4}, "S 3p": {"electrons_per_atom": 4.9, "centre_eV": -1.61, "lower_mark_eV": -2.5, "upper_mark_eV": -0.5}}, "shares_within_0.3_eV_of_the_valence_band_top_percent": {"Se 4p": 59, "S 3p": 30, "Gd 5d": 4, "Gd 4f": 3, "the rest": 3}, "shares_within_0.3_eV_of_the_conduction_band_bottom_percent": {"Gd 5d": 61, "Gd 4f": 6, "S 3p": 3, "Se 4p": 2, "the rest": 27}, "shares_of_the_highest_filled_state_percent": {"Se 4p": 63, "S 3p": 30, "Gd 4f": 4, "Gd 5d": 1, "the rest": 2}, "shares_of_the_lowest_empty_state_percent": {"Gd 5d": 65, "S 3p": 3, "Se 4p": 2, "the rest": 31}}, "ground_state": {"method": "r²SCAN+rVV10", "program": "our DFT code", "energy_above_hull_meV_per_atom": 4, "magnetic_order": "antiferromagnetic"}, "notes_on_the_results": {"notes": ["Part of Gd 5d lies far down, among the s bands, which pull its lower mark down to −11.2 eV, and can pull its centre too, which comes out at −2.71 eV, so neither is given as a value.", "The highest energy at which Cs 5p holds most of the states is −7.68 eV, and the next band begins 3.55 eV above that."]}, "run_times": {"this_property": ["Our DFT code, r²SCAN+rVV10 single point with density of states (16 atoms, 72 k-points, 416-point k-mesh for the density of states, spin-polarised): 2.1 min on 16 vCPUs (AMD EPYC)."]}}